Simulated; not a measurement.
{"formula": "GdPt2Si2", "space_group": "P4/nmm", "property": "Bader charges", "method": {"name": "r²SCAN, with Bader's analysis of the density", "program": "our DFT code", "known_error": "In our tests on over 100 crystals, our DFT code's and VASP's mean charges of an element differed by 0.01 e in the median, and by about 0.3 e at most, in perchlorates, where our DFT code's match a calculation with all the electrons."}, "notes": ["Sites are numbered by element in the order of the structure's list, and are given only where an element's atoms differ by 0.05 e or more.", "A Bader charge is not an oxidation state: in a salt it's usually smaller, and in an alloy it also counts how the atoms share the space.", "Our own script averages the atoms' charges, and gives any maximum of the density on a bond between two like atoms of a non-metal or metalloid to those atoms.", "Electrons between the atoms, as in an electride, count as an atom's unless the density has a maximum there.", "The values leave out spin–orbit coupling.", "The remaining notes are on the crystal's structure and ground state.", "r²SCAN can choose the wrong magnetic order in a metal."], "caution": "The crystal's structure or ground state is in some doubt; see the notes after the results.", "structure": {"origin_choice": 2, "cell": {"a": 4.199, "c": 9.826}, "sites": [["Gd", "2c", 0.25, 0.25, 0.2543], ["Pt", "2a", 0.75, 0.25, 0], ["Pt", "2c", 0.25, 0.25, 0.6232], ["Si", "2b", 0.75, 0.25, 0.5], ["Si", "2c", 0.25, 0.25, 0.8672]], "relaxed_in": "r²SCAN", "starting_structure": "a measured one from the Crystallography Open Database"}, "values": {"mean_charges_e": {"Gd": 1.69, "Pt": -1.79, "Si": 0.94}, "charges_of_unlike_sites_e": {"Pt1": -1.31, "Pt2": -2.26, "Si1": 1.03, "Si2": 0.85}, "mean_basin_volumes_Å3": {"Gd": 16.6, "Pt": 23.4, "Si": 11.6}}, "ground_state": {"method": "r²SCAN", "program": "our DFT code", "energy_above_hull_meV_per_atom": 0, "magnetic_order": "antiferromagnetic", "kind_of_order_is_decided_in_this_method": false}, "notes_on_the_results": {"notes": ["The remaining notes are on the crystal's structure and ground state.", "The magnetic order is undecided, since the lowest states are too close to rank with confidence."]}, "run_times": {"this_property": ["Our DFT code, r²SCAN single point with Bader charges (20 atoms, 288 k-points, spin-polarised): 1.7 min on 16 vCPUs (AMD EPYC)."]}}